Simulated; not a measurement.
{"formula": "Y8Si3Te4Se", "space_group": "R-3m", "property": "optical response and colour of a metal", "method": {"name": "r²SCAN+rVV10", "program": "dft", "known_error": "In our tests on 21 metals, its reflectance near 633 nm missed the measured one by 4 percentage points in the median, but by 19 to 28 in copper, TiN and AuAl₂, and in an earlier test by 38 in VN."}, "notes": ["The spectrum is that of independent particles, without local fields or spin–orbit coupling. The free electrons' damping isn't calculated, but taken as 0.1 eV. The transitions between bands are smeared by 0.1 eV, and their lifetimes, which would smooth peaks and dips, are left out.", "A reflectance is a flat surface's at normal incidence, and the colour is that of its mirror reflection in daylight. They and ε are means over polarisations. The film is free-standing and has that mean ε, and the sunlight is AM1.5G. The sphere is far smaller than the wavelength, and a value for a range is a mean over photon energy.", "The lowest plasmon is taken as the first energy at which ε₁ rises through zero with an ε₂ under 2, or under 5 if that zero is sharp. The strongest peak of energy loss can lie far higher."], "structure": {"cell": {"a": 8.407, "c": 21.151}, "sites": [["Y", "6c", 0, 0, 0.2399], ["Y", "18h", 0.1621, 0.8379, 0.0936], ["Si", "9d", 0.5, 0, 0.5], ["Te", "3a", 0, 0, 0], ["Te", "9e", 0.5, 0, 0], ["Se", "3b", 0, 0, 0.5]], "relaxed_in": "r²SCAN+rVV10", "starting_structure": "a calculated one from the Alexandria database"}, "values": {"unscreened_plasma_energy_of_free_electrons_eV": 3.27, "least_unscreened_plasma_energy_over_polarisations_eV": 2.91, "polarisation_of_plasmon_and_onset": "across c", "lowest_plasmon_eV": 0.91, "interband_onset_eV": null, "width_of_clear_window_above_plasmon_eV": 0.0, "reflectance_percent": {"450 nm": 31, "550 nm": 33, "633 nm": 37, "650 nm": 38}, "permittivity_at_633_nm": {"ε1": 5.7, "ε2": 11}, "interband_ε2": {"0.5 eV": 3.4, "0.75 eV": 0.98, "1 eV": 2.1, "1.25 eV": 6.4, "1.5 eV": 9.2, "2 eV": 10, "3 eV": 7.4, "5 eV": 9.7}, "colour_CIELAB": {"L*": 65, "a*": 2, "b*": 3, "C*": 4}, "sunlight_absorbed_by_an_opaque_piece_percent": 62, "daylight_through_a_10_nm_film_percent": 43, "width_of_hyperbolic_range_eV": 0.0, "absorption_of_a_small_sphere_in_water_um2_per_um3": {"400 to 700 nm": 15, "700 to 1350 nm": 5.9}, "mean_interband_ε2_from_800_to_2500_nm": 4.1}, "ground_state": {"method": "r²SCAN+rVV10", "program": "dft", "energy_above_hull_meV_per_atom": 0, "magnetic_order": "none"}, "notes_on_the_results": {"notes": ["The free electrons' plasma energy is 3.27 eV (3.4 across c and 2.9 along c). The plasmon is given for light polarised across c, where the crystal conducts best. With the transitions between bands, the lowest plasmon lies at 0.91 eV, where that polarisation's ε₁ rises through zero and ε₂, with the free electrons' part, is 3.1. With such a loss a zero counts only if its width is under a fifth of its energy, and this one's width is 0.13 eV, which depends on the assumed damping. By axis, the lowest plasmons are: 0.91 eV across c and 0.80 eV along c.", "Up to 8 eV, the mean ε₂ of the transitions between bands has local peaks of 11 at 1.8 eV and 10 at 4.8 eV. For light polarised across c, the ε₂ of the transitions between bands is already over 1 at 0.3 eV, the lowest energy that is looked at, so no onset is given. It is over 1 at the plasmon, so no clear window, in which it would stay under 1, opens there.", "Between 0.5 and 5 eV, a small sphere of it in water absorbs with its most prominent peak at 0.85 eV, where its cross-section for each volume is 21 μm² per μm³ and ε is −3.4 + 3.1i for the polarisation that absorbs most. By 5 eV that cross-section has risen further, to 42. The sphere's plasmon needs ε₁ near −3.5 and a small ε₂.", "From 5.45 eV to 5.87 eV, ε₁ is negative for one polarisation and positive for another, and that is the widest of several such stretches. But to count as hyperbolic it has to be larger in size than ε₂ in both, and no such range is 0.05 eV wide. Within that stretch it comes nearest at 5.57 eV, where ε is −1.2 + 9.3i across c and 1.0 + 8.0i along c."]}, "run_times": {"this_property": ["r²SCAN+rVV10 single point with independent-particle optics (16 atoms, 5×5×5 k-mesh, 250 bands, k·p interpolation between the k-points): 54 s on 16 vCPUs (AMD EPYC)."]}}